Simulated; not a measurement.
{"formula": "Sr2TaMoO6", "space_group": "Fm-3m", "property": "orbital make-up of the electronic states", "method": {"name": "r²SCAN+U (U = 2.7 eV on Mo), with Löwdin's projections of the states", "program": "our DFT code", "known_error": "In our tests on eleven compounds of Cr to Ni, VASP's U, which acts on other orbitals than our DFT code's, gave the d states 1 to 9 points more of the valence edge, in one made the lowest empty state another band's, and moved the d states' centre up by up to 0.4 eV and the anion's p down by up to 0.6 in the five where those were compared, while another choice of orbitals often changes a share by 10 to 60% of itself."}, "notes": ["Our DFT code projects the states on free atoms' orbitals, made orthogonal by Löwdin's method, and our own script averages over energy, so counts and shares are approximate.", "A shell's centre is the mean energy of the middle 80% of its filled states, over all its element's atoms, and its marks are the means around their 10% and 90% points. Its count includes its share of the bonds, so a formally empty shell has one too.", "What a shell has below the lowest energy that is counted, as in the 2s bands of N, O and F, is left out, so its count can be short.", "Energies are from the valence-band top, and states are counted down to −12 eV. A shell may have gaps between its marks, so its centre is a mean and needn't be a level. Weight in a distant band can pull a mark far out, and the centre too.", "The U lowers the filled states of the shell that it acts on and raises the empty ones, so these figures depend on its size.", "The shares of the highest filled and the lowest empty state are means over any states that are degenerate with them. Those within 0.3 eV can differ, since a flatter band nearby can outweigh that state.", "The rest of the states lies in shells that aren't named, such as most elements' outer s, or in no orbital, as between the atoms. Most metals' empty p shells aren't projected on, so their neighbours' counts and shares take in part of that weight.", "The empty d shell of Sr is projected on for the shares, and not for the counts.", "The d shell of Sr is wide enough to take in part of the neighbours' states, so its weight in the filled states can be too high.", "These states are calculated without spin–orbit coupling, which would split Ta 5d.", "The remaining notes are on the crystal's structure and ground state.", "The gap in r²SCAN+U may be too narrow, but a U on Mo or W can also open a gap in a crystal that is really a metal.", "r²SCAN+U can choose the wrong magnetic order, or give one to a crystal that really has none."], "values": {"filled_shells": {"Ta 5d": {"electrons_per_atom": 2.5, "centre_eV": -5.83, "lower_mark_eV": -6.8, "upper_mark_eV": -3.3}, "Mo 4d": {"electrons_per_atom": 4.1, "centre_eV": -3.53, "lower_mark_eV": -6.7, "upper_mark_eV": -0.5}, "O 2p": {"electrons_per_atom": 5.1, "centre_eV": -4.41, "lower_mark_eV": -6.5, "upper_mark_eV": -2.6}}, "shares_within_0.3_eV_of_the_valence_band_top_percent": {"Mo 4d": 55, "O 2p": 42, "Sr 4d": 1, "the rest": 2}, "shares_within_0.3_eV_of_the_conduction_band_bottom_percent": {"Ta 5d": 49, "Mo 4d": 38, "Sr 4d": 7, "O 2p": 5, "the rest": 1}, "shares_of_the_highest_filled_state_percent": {"Mo 4d": 54, "O 2p": 44, "Sr 4d": 1, "the rest": 1}, "shares_of_the_lowest_empty_state_percent": {"Ta 5d": 50, "Mo 4d": 39, "Sr 4d": 7, "O 2p": 2, "the rest": 1}}, "structure": {"cell": {"a": 8.101}, "sites": [["Sr", "8c", 0.25, 0.25, 0.25], ["Ta", "4a", 0, 0, 0], ["Mo", "4b", 0.5, 0.5, 0.5], ["O", "24e", 0.2433, 0, 0]], "relaxed_in": "r²SCAN+U (U = 2.7 eV on Mo)", "starting_structure": "a calculated one from the Alexandria database"}, "ground_state": {"method": "r²SCAN+U", "program": "our DFT code", "energy_above_hull_meV_per_atom": 22, "magnetic_order": "antiferromagnetic"}, "notes_on_the_results": {"notes": ["The remaining notes are on the crystal's structure and ground state.", "The crystal lies 22 meV per atom above another structure of this formula, one from Alexandria in space group P2_1/c."]}, "run_times": {"this_property": ["Our DFT code, r²SCAN+U single point with density of states, 2 runs (20 atoms, 75 k-points, 700-point k-mesh for the density of states, spin-polarised): 34 to 41 s each on 16 vCPUs (AMD EPYC).", "Of these, the runs added for the analysis of the shells (methods run: r²SCAN+U) used 11 vCPU-minutes.", "Of these, the runs added for the analysis of the band edges (methods run: r²SCAN+U) used 9.1 vCPU-minutes.", "A calculation may also rest on runs that weren't added for it."]}}